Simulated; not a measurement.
{"formula": "Ba2SrSeO6", "space_group": "Fm-3m", "property": "relaxed structure and formation energy", "method": {"name": "r²SCAN", "program": "dft", "known_error": "On oxides and halides in our tests, it missed measured formation enthalpies by 0.07 eV per atom and volumes by 1% on average. Its competing phases and elements may have used any of our builds. Put on one zero, their energies agreed within 0.13 meV per atom in nine of ten, but about one magnetic run in fifty ended in another state."}, "notes": ["A learned potential took the relaxation's first steps, and DFT finished it. No distortion of lower symmetry was looked for, except any that an order of spins or orbitals brings, so the crystal may be unstable against one.", "The hull is built from a list of measured and predicted phases of these elements, in the same method. Most of those were relaxed by a learned potential and then loosely by DFT, which in a few left the potential's cell as it was.", "The formation energy is relative to bcc Ba, fcc Sr (ferromagnetic in r²SCAN, unlike the real metal; the moments lower that metal by about 8 meV per Sr atom), trigonal Se and O₂ molecules.", "Our list of phases has no other structure of this formula, so none was compared.", "The relaxed crystal is itself among the listed phases, one from the Materials Project.", "The gap in r²SCAN is typically 20 to 30% too narrow, by our tests."], "values": {"formation_energy_eV_per_atom": -2.318, "energy_above_hull_meV_per_atom": 0, "cohesive_energy_eV_per_atom": 4.86, "band_gap_eV": 3.4, "gap_is_direct": true, "least_direct_gap_eV": 3.4, "density_g_per_cm3": 6.07, "volume_Å3_per_atom": 14.71, "magnetic_order": "none", "dimensions_of_bonding": 3, "is_polar": false, "nearest_neighbours_Å": {"Se–O": 1.81, "Sr–O": 2.38, "Ba–O": 2.98}, "neighbours": {"Ba": "12 O at 2.98 Å [BaO₁₂ cuboctahedron]", "Sr": "6 O at 2.38 Å [SrO₆ octahedron]", "Se": "6 O at 1.81 Å [SeO₆ octahedron]", "O": "1 Se at 1.81 Å, 1 Sr at 2.38 Å and 4 Ba at 2.98 Å"}, "shortest_distances_of_other_pairs_Å": {"Ba–Sr": 3.63}, "lowest_mixture_of_other_formulas": [{"formula": "BaSeO4", "space_group": "Pnma", "share_of_atoms": 0.6, "formation_energy_eV_per_atom": -1.875, "structure_is_from": "the Materials Project"}, {"formula": "BaO", "space_group": "Fm-3m", "share_of_atoms": 0.2, "formation_energy_eV_per_atom": -2.759, "structure_is_from": "the Materials Project"}, {"formula": "SrO", "space_group": "Fm-3m", "share_of_atoms": 0.2, "formation_energy_eV_per_atom": -2.976, "structure_is_from": "the Materials Project"}], "energy_above_that_mixture_meV_per_atom": -46}, "structure": {"cell": {"a": 8.379}, "sites": [["Ba", "8c", 0.25, 0.25, 0.25], ["Sr", "4a", 0, 0, 0], ["Se", "4b", 0.5, 0.5, 0.5], ["O", "24e", 0.2838, 0, 0]], "relaxed_in": "r²SCAN", "before_relaxation": {"source": "a calculated one from the Materials Project", "space_group": "Fm-3m", "cell": {"a": 8.482}, "sites": [["Ba", "8c", 0.25, 0.25, 0.25], ["Sr", "4a", 0, 0, 0], ["Se", "4b", 0.5, 0.5, 0.5], ["O", "24e", 0.2828, 0, 0]]}}, "notes_on_the_results": {"notes": ["Through its 12 O, Ba shares faces with 6 Ba, 4 Sr and 4 Se, and corners with 12 Ba. Through its 6 O, Sr shares faces with 8 Ba, and corners with 6 Se. Through its 6 O, Se shares faces with 8 Ba, and corners with 6 Sr.", "No moments survive from a start with parallel spins.", "The band gap is direct, at Γ."]}, "run_times": {"relaxation_and_ground_state": ["The learned potential PET-MAD, first guess at the structure, which DFT may not use (10 atoms): 14 s on 4 vCPUs (Intel Xeon).", "r²SCAN single point, 2 runs (10 atoms): 4 s (4×4×4 k-mesh, spin-polarised) and 4 s (7×7×7 k-mesh) on 4 vCPUs.", "r²SCAN relaxation (10 atoms, 4×4×4 k-mesh, 4 steps): 5 s on 4 vCPUs (Intel Xeon 6975P-C).", "r²SCAN single point with band energies, 2 runs (10 atoms, 4×4×4 k-mesh): 7 s (bands at 2 k-points) and 12 s (bands at 32 k-points) on 4 vCPUs (Intel Xeon).", "Together these used 3.1 vCPU-minutes."]}}